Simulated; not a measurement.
{"formula": "Cu2ZnGeSe4", "space_group": "I-4", "property": "relaxed structure and ground state", "method": {"name": "OFR2", "program": "VASP 6.6.1", "in_general": "The crystal is relaxed with density functional theory in VASP, a plane-wave PAW code, using OFR2, a meta-GGA functional that takes the density's Laplacian in place of the orbitals' kinetic energy, with spin. DFT starts from a learned potential's guess (PET-MAD or PET-OMat) where that lies near the starting structure, and from the starting structure too where the guess goes far. A few collinear magnetic orders are tried wherever a moment survives, and the relaxation keeps the starting symmetry unless such an order lowers it. All this is at 0 K, for perfectly ordered crystals, without zero-point energy, spin–orbit coupling, a Hubbard U or long-range dispersion forces. VASP gives the energies, forces and stresses, and our own optimiser moves the atoms and the cell, with the stress corrected for the finite cutoff. In our tests 14 of 17 magnets with up to four atoms gave a result, for 4 to 38 core-hours each, and most larger ones hadn't after three hours on 16 CPUs. Its stress missed its energy's slope by enough to move the volumes of elemental H, Mn and Fe by 4 to 5%, and its forces on Zr were noisy by up to 0.08 eV/Å. Two elements that it doesn't take here converged in it to energies that seem too low by over 0.1 eV per atom, and a compound could do the same.", "caveats": ["In our tests this functional took one or more elements, which it isn't run on, to energies that seem too low by over 0.1 eV per atom. A compound could do the same."]}, "values": {"volume_Å3_per_atom": 21.34, "density_g_per_cm3": 5.65, "formation_energy_eV_per_atom": -0.383, "band_gap_eV": 0.11, "least_direct_gap_eV": 0.11, "magnetic_order": "none"}, "structure": {"cell": {"a": 5.559, "c": 11.045}, "sites": [["Cu", "2a", 0, 0, 0], ["Cu", "2c", 0, 0.5, 0.25], ["Zn", "2b", 0, 0, 0.5], ["Ge", "2d", 0, 0.5, 0.75], ["Se", "8g", 0.2442, 0.2463, 0.1252]], "relaxed_in": "OFR2", "starting_structure": "a calculated one from the Open Quantum Materials Database", "before_relaxation": {"space_group": "I-4", "cell": {"a": 5.679, "c": 11.235}, "sites": [["Cu", "2a", 0, 0, 0], ["Cu", "2c", 0, 0.5, 0.25], ["Zn", "2b", 0, 0, 0.5], ["Ge", "2d", 0, 0.5, 0.75], ["Se", "8g", 0.2434, 0.2463, 0.1252]]}}, "notes_on_the_results": {"notes": ["Relaxed Cu₂ZnGeSe₄: space group I-4, 8 atoms in the primitive cell, 21.34 Å³ per atom, 5.65 g/cm³", "Neighbours: Cu1 has 4 Se at 2.37 Å [CuSe₄ tetrahedron]. Cu2 has 4 Se at 2.39 Å [CuSe₄ tetrahedron]. Zn has 4 Se at 2.43 Å [ZnSe₄ tetrahedron]. Ge has 4 Se at 2.41 Å [GeSe₄ tetrahedron]. Se has 2 Cu at 2.37 and 2.39 Å, 1 Ge at 2.41 Å and 1 Zn at 2.43 Å. The shortest Cu–Cu distance is 3.92 Å, Cu–Zn 3.92 Å, Cu–Ge 3.92 Å and Zn–Ge 3.92 Å.", "Formation energy: −0.383 eV per atom, from fcc Cu (space group Fm-3m), hcp Zn (space group P6_3/mmc), Ge (space group Fd-3m) and trigonal Se (space group P3_121).", "Magnetism: no moments survive from a start with parallel spins.", "Band gap (OFR2): 0.11 eV, direct, at Γ."]}, "run_times": {"this_calculation": ["The learned potential PET-MAD, first guess at the structure, which DFT may not use (8 atoms): 13 s on 4 vCPUs (AMD EPYC).", "VASP, OFR2 single point, 2 runs (8 atoms): 2.9 min (32 k-points, spin-polarised, light settings) and 4.6 min (128 k-points) on 4 vCPUs (AMD EPYC).", "The learned potential PET-OMat, finite-difference Hessian to precondition DFT's relaxation (8 atoms): 11 s on 4 vCPUs (Intel Xeon).", "VASP, OFR2 relaxation (8 atoms, 128 k-points, 4 steps): 3.5 min on 16 vCPUs (AMD EPYC).", "VASP, OFR2 single point with band energies (8 atoms, 128 k-points, bands at 132 k-points): 2.4 min on 16 vCPUs (Intel Xeon).", "Together these used 2.1 vCPU-hours."]}}